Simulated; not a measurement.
{"reaction": "WO2(NEtMe)2 → WO2(NEtMe) + NEtMe", "what": "Loss of NEtMe from bis(ethylmethylamido)dioxotungsten as a radical, in the gas", "ligands": {"NEtMe": "ethylmethylamido"}, "about": "Each species is calculated as one uncharged molecule in vacuum, in its lowest form found, whatever its form in a real solid, liquid or vapour. Molecules are chosen to fill series, and some have never been made.", "series": ["Loss of NEtMe from MO2(NEtMe)2 as a radical, in the gas", "Loss of X from WO2X2 as a radical, in the gas"], "method": {"program": "The DFT code, in Gaussian basis sets, with all electrons and scalar relativity (X2C).", "structures": "Shapes, conformers and spins were searched with the learned potential OrbMol-v2. The lowest few of each spin were then relaxed in PBE0-D3(BJ), which also gave the harmonic vibrations. That used x2c-TZVPPall on C and H, and the energies' basis on other atoms.", "energies": "Single points on those structures, each with a search for lower electronic states, in x2c-TZVPPall (quadruple zeta from K on) with added diffuse functions, and with no counterpoise correction. Open shells are unrestricted, and so is a singlet where that lowers it. Each species has the spin that is lowest in ωB97M-V, which is the main method. ωB97M(2) is a double hybrid. Its second-order term can fail badly for a partly filled d shell, above all in the first row.", "CCSD(T)": "On restricted Hartree–Fock orbitals, in x2c-TZVPPall, plus MP2's change on going to x2c-QZVPPall with added diffuse functions. Hf to Hg instead have cc-pwCVTZ-PP and cc-pwCVQZ-PP, with core potentials. The valence is correlated, with any shells just under it, and the rest is frozen. It isn't extrapolated to a complete basis.", "thermal_terms": "An ideal gas at 1 bar, of rigid rotors with PBE0-D3(BJ)'s unscaled harmonic vibrations. The entropy of modes under about 100 cm⁻¹ is damped by Grimme's formula. Only one conformer counts, so entropies and free energies of floppy molecules are rough. All the methods share these terms, and the spin–orbit shift.", "charges_and_bond_orders": "Intrinsic charges and spin populations come from the DFT code's own form of intrinsic atomic orbitals, and bond orders are Wiberg–Mayer indices in similar orbitals.", "spin_orbit_coupling": "Its shift is that of self-consistent two-component PBE0, in a triple-zeta basis with spin–orbit core potentials on heavy atoms. A light degenerate radical has its first-order lowering instead, and a free F, Cl or Br atom has its hydride's shift plus that lowering (an atom's from the DFT code's built-in PBE atom)."}, "check_against_measurements": "This reaction counts as unchecked, as the check had too few cases like it. On 30 measured transition metals' bond enthalpies (nearly all to F, Cl or methyl, and none of them to Zr or Hf), ωB97M-V is off by a mean of 18 kJ/mol (4.8%), and passes the marks that were set beforehand.", "check_of_the_search": "Of 139 random reactions that were searched again, with 2.5 times the effort and other random starts, 0 of 263 species and 2 of 32 saddles came out over 4 kJ/mol lower. The largest fall in a barrier was 41 kJ/mol (13%). The reaction enthalpies moved by a mean of 0.1 kJ/mol (0.04%). That leaves out 1 whose repeat hadn't ended.", "products_less_reactants": {"enthalpy_at_298_K_kJ_per_mol": {"ωB97M-V": 358.0, "PBE0-D3(BJ)": 356.9, "r²SCAN-D4": 348.9, "ωB97M(2)": 372.8, "CCSD(T)": 368.2}, "agreement": "The 5 values agree on its sign. They span 24 kJ/mol, or 7% of ωB97M-V's.", "its_parts_kJ_per_mol": {"ωB97M-V electronic energy": 370.9, "spin–orbit shift": -0.4, "PBE0-D3(BJ) zero-point energy": -13.8, "heating to 298 K": 1.2}, "PBE0-D3(BJ)_entropy_at_298_K_J_per_mol_K": 202, "ωB97M-V_Gibbs_energy_at_1_bar_kJ_per_mol": {"298 K": 298, "500 K": 256, "700 K": 214}, "D3(BJ)_dispersion's_part_of_PBE0's_value_kJ_per_mol": 20.5}, "the_broken_bond_in_PBE0-D3(BJ)": {"ligand": "NEtMe", "distances_Å": {"W–N": 1.936}, "bond_order": 0.94, "relaxed_force_constant_N_per_m": 413, "ligand's_intrinsic_charge_e": -0.23, "ligand's_Bader_charge_e": -0.42, "electronic_energy_to_part_the_unrelaxed_fragments_kJ_per_mol": 398, "their_relaxation_afterwards_kJ_per_mol": {"the rest": -19, "the ligand": -10}}, "ceilings_on_the_rate": {"method": "A rough ceiling, as no path was searched: the equilibrium constant, times the rate at which the two products would rejoin if every collision of hard spheres 5 Å across did so, and at most kT/h. A barrier to rejoining, a change of spin or the need to line up makes the real rate lower, perhaps by powers of ten. It's the forward rate alone, in the high-pressure limit, so a small molecule at a reactor's pressure can be far slower, and a surface far faster. The rates aren't checked against measurements, and an error of 10 kJ/mol changes one 8-fold at 300 °C. The methods share their entropies, whose error can be tenfold too, and isn't in the spread.", "200 °C": {"log10_of_the_rate_per_s": {"ωB97M-V": -19.1, "PBE0-D3(BJ)": -19.0, "r²SCAN-D4": -18.1, "ωB97M(2)": -20.7, "CCSD(T)": -20.2}, "spread_across_methods_in_powers_of_ten": 2.6, "in_ωB97M-V": {"set_by": "the products' parting", "ΔH_kJ_per_mol": 356, "log10_of_the_prefactor_of_exp(−ΔH/RT)_per_s": 20.2}}, "300 °C": {"log10_of_the_rate_per_s": {"ωB97M-V": -12.2, "PBE0-D3(BJ)": -12.1, "r²SCAN-D4": -11.4, "ωB97M(2)": -13.6, "CCSD(T)": -13.1}, "spread_across_methods_in_powers_of_ten": 2.2, "in_ωB97M-V": {"set_by": "the products' parting", "ΔH_kJ_per_mol": 355, "log10_of_the_prefactor_of_exp(−ΔH/RT)_per_s": 20.2}}, "400 °C": {"log10_of_the_rate_per_s": {"ωB97M-V": -7.4, "PBE0-D3(BJ)": -7.3, "r²SCAN-D4": -6.7, "ωB97M(2)": -8.5, "CCSD(T)": -8.2}, "spread_across_methods_in_powers_of_ten": 1.9, "in_ωB97M-V": {"set_by": "the products' parting", "ΔH_kJ_per_mol": 354, "log10_of_the_prefactor_of_exp(−ΔH/RT)_per_s": 20.1}}}, "species": [{"species": "WO2(NEtMe)2", "name": "bis(ethylmethylamido)dioxotungsten", "formula": "C6H16N2O2W", "spin": "singlet", "starts_relaxed": {"by the learned potential": 32, "by DFT, until clearly higher": 3}, "in_PBE0-D3(BJ)": {"bonds_to_the_centre": [{"ligand": "O", "count": 2, "distances_Å": {"W–O": 1.714}, "bond_order": 1.71, "relaxed_force_constant_N_per_m": 826, "ligand's_intrinsic_charge_e": -0.66}, {"ligand": "NEtMe", "count": 2, "distances_Å": {"W–N": 1.934}, "bond_order": 0.95, "relaxed_force_constant_N_per_m": 414, "ligand's_intrinsic_charge_e": -0.23}], "angles_degrees": {"N–W–N": [110], "N–W–O": [108], "O–W–O": [115]}, "centre's_charge_e": {"intrinsic": 1.77, "Bader": 2.78}, "dipole_moment_D": 5.1, "highest_filled_level_eV": -6.58, "orbital_gap_eV": 5.77, "zero_point_energy_kJ_per_mol": 598.0, "entropy_at_298_K_J_per_mol_K": 528, "strongest_harmonic_infrared_bands_[cm⁻¹,km/mol]": [[916, 93], [978, 187], [1017, 148], [1028, 182], [3009, 235]], "atoms_Å": "W 0.000 0.000 0.000; O 1.607 -0.195 0.565; O -0.366 1.553 -0.621; C -0.413 -0.688 3.821; C -0.841 -1.325 2.511; N -1.191 -0.355 1.482; C -2.470 0.294 1.675; H -1.204 -0.070 4.248; H -0.164 -1.459 4.552; H 0.468 -0.064 3.665; H -0.028 -1.955 2.140; H -1.701 -1.989 2.670; H -3.284 -0.442 1.661; H -2.510 0.825 2.631; H -2.649 1.022 0.885; C -0.472 -3.747 -1.000; C 0.399 -2.582 -1.440; N -0.284 -1.297 -1.410; C -1.258 -1.108 -2.466; H -0.823 -3.602 0.024; H 0.096 -4.678 -1.038; H -1.345 -3.866 -1.643; H 1.281 -2.517 -0.800; H 0.761 -2.754 -2.462; H -0.799 -1.309 -3.441; H -1.620 -0.080 -2.468; H -2.121 -1.773 -2.354"}}, {"species": "WO2(NEtMe)", "name": "(ethylmethylamido)dioxotungsten", "formula": "C3H8NO2W", "spin": "doublet", "⟨S²⟩_in_ωB97M-V": 0.757, "starts_relaxed": {"by the learned potential": 32, "by DFT, until clearly higher": 3}, "in_PBE0-D3(BJ)": {"bonds_to_the_centre": [{"ligand": "O", "count": 2, "distances_Å": {"W–O": 1.71}, "bond_order": 1.78, "relaxed_force_constant_N_per_m": 833, "ligand's_intrinsic_charge_e": -0.65}, {"ligand": "NEtMe", "count": 1, "distances_Å": {"W–N": 1.932}, "bond_order": 1.04, "relaxed_force_constant_N_per_m": 405, "ligand's_intrinsic_charge_e": -0.19}], "angles_degrees": {"N–W–O": [117, 121], "O–W–O": [116]}, "centre's_charge_e": {"intrinsic": 1.49, "Bader": 2.31}, "centre's_intrinsic_spin_population": 1.09, "dipole_moment_D": 5.84, "highest_filled_level_eV": -6.87, "orbital_gap_eV": 3.92, "zero_point_energy_kJ_per_mol": 306.5, "entropy_at_298_K_J_per_mol_K": 416, "strongest_harmonic_infrared_bands_[cm⁻¹,km/mol]": [[980, 216], [1032, 125], [1161, 40], [1271, 43], [3023, 56]], "atoms_Å": "W 0.000 0.000 0.000; O 1.350 -1.033 -0.182; O -0.254 1.141 -1.248; C -3.073 1.127 0.389; C -2.836 -0.163 1.140; N -1.466 -0.647 1.079; C -1.286 -1.861 1.864; H -2.862 1.021 -0.676; H -4.115 1.429 0.501; H -2.447 1.934 0.775; H -3.498 -0.950 0.756; H -3.093 -0.033 2.198; H -1.963 -2.647 1.514; H -0.263 -2.227 1.787; H -1.507 -1.663 2.917"}}, {"species": "NEtMe", "name": "ethylmethylaminyl radical", "formula": "C3H8N", "smiles": "CC[N]C", "spin": "doublet", "⟨S²⟩_in_ωB97M-V": 0.754}], "run_times": ["search over shapes, conformers and spins, with the learned potential OrbMol-v2, 3 runs (12 to 27 atoms): 22 to 177 s each on 4 vCPUs (AMD EPYC, Intel Xeon).", "PBE0-D3(BJ) relaxations and vibrations, in the DFT code (27 atoms): 625 s on 16 vCPUs (AMD EPYC).", "single points in four functionals, with PBE0's charges and bond orders, in the DFT code (27 atoms): 172 s on 16 vCPUs (AMD EPYC).", "PBE0-D3(BJ) relaxations and vibrations, in the DFT code (15 atoms): 545 s on 8 vCPUs (AMD EPYC).", "single points in four functionals, with PBE0's charges and bond orders, in the DFT code (15 atoms): 146 s on 8 vCPUs (AMD EPYC).", "PBE0-D3(BJ) relaxations and vibrations, in the DFT code (12 atoms): 32 s on 4 vCPUs (AMD EPYC).", "single points in four functionals, with PBE0's charges and bond orders, in the DFT code (12 atoms): 47 s on 4 vCPUs (AMD EPYC).", "PBE0 single points without and with spin–orbit coupling, in the DFT code, 2 runs (15 to 27 atoms): 48 to 59 s each on 8 vCPUs (AMD EPYC).", "CCSD(T) in a triple-zeta basis, and MP2 in a quadruple-zeta one, in the DFT code (27 atoms): 57 s on one H200.", "CCSD(T) in a triple-zeta basis, and MP2 in a quadruple-zeta one, in the DFT code, in which at least one calculation stopped for want of memory (15 atoms): 297 s on 16 vCPUs (AMD EPYC).", "CCSD(T) in a triple-zeta basis, and MP2 in a quadruple-zeta one, in the DFT code (15 atoms): 1,234 s on 32 vCPUs (AMD EPYC).", "PBE0 single points without and with spin–orbit coupling, in the DFT code (12 atoms): 33 s on 4 vCPUs (AMD EPYC).", "CCSD(T) in a triple-zeta basis, and MP2 in a quadruple-zeta one, in the DFT code (12 atoms): 94 s on 8 vCPUs (AMD EPYC).", "PBE0-D3(BJ) single points of the two unrelaxed fragments, in the DFT code (15 atoms): 19 s on 8 vCPUs (AMD EPYC)."]}